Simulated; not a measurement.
{"material": "amorphous Hf₀.₇Mg₀.₃O₁.₄₆N₀.₁₆ on GaN", "family": "amorphous insulators on GaN and silicon carbide", "design": {"channel": "GaN", "host": "Hf", "guest": "Mg", "share": 0.3, "nitrogen": 0.1}, "what": "one cell of amorphous Hf₀.₇Mg₀.₃O₁.₄₆N₀.₁₆", "formula": "Hf28Mg12N6O59", "method": "Quenched from the melt with the learned potential PET-MAD, which also gave the vibrations, and relaxed with its cell in r²SCAN (our DFT code). The gap with vibrations is from one snapshot, so its difference from the gap at rest is noisy. A gap is at Γ. It passes over one filled level for every 20 anions, and up to as many empty ones that are spread over fewer than ten atoms. The optical permittivity is from r²SCAN in VASP.", "check_against_measurements": {"summary": "Barriers for holes were compared with 18 photoemission values from three groups, mostly of simple oxides on GaN. A change of insulator within one group's values was 0.63 eV off, against 1.03 eV for predicting no change, but among the metal oxides alone it was hardly better than predicting no change. Barriers for electrons failed the same check (1.6 eV off, no better than no change), and oxynitrides, the interface's own dipole and the other properties are unchecked.", "properties": {"barrier for holes": {"bar": "missed, with an error in a change of 0.63 eV, where 0.5 was allowed and predicting no change gives 1.03", "least_change_taken_as_resolved": "0.65 eV"}}, "failed": {"barrier for electrons": "an error in a change of 1.63 eV, against a bar of 0.50 and 1.60 for predicting no change"}}, "known_limit": "Against 12 measured cases on GaN and SiC, ten of this method's conduction edges were within about 0.8 eV, as often high as low. MgO's was about 3 eV too low, and that of an oxide of Al and Ti 1.5 eV too high. So a change in the barrier for electrons between insulators was no better than predicting none.", "caveats": ["By our own rule, a cell is partly crystallised if its cations' strongest Bragg peak is over half a perfect crystal's. Glassy ones have 0.15 to 0.4 of it, and some lie between.", "The hybrid's gaps of these glasses can miss those of real films by about 2 eV either way. Silica's is 9.9 eV against a measured 8.9 (Afanas'ev and Stesmans, 2000), and MgO's barriers on GaN are 2.3 eV for holes and 0.1 for electrons, against a measured 1.2 and 2.8 (Supardan and colleagues, 2019)."], "quench_ps": 14.7, "partly_crystallised": false, "density_g_cm3": 7.941, "optical_permittivity_zz": 4.203, "gap_ev": {"r2scan": 4.027, "hse06": 4.984, "dielectric_dependent_pbe0": 5.619, "dielectric_dependent_pbe0_with_vibrations": 5.539}, "cations": {"Hf": {"anions_around": 6.25, "median_bond_angstrom": 2.117}, "Mg": {"anions_around": 4.75, "median_bond_angstrom": 2.026}}, "largest_force_left_ev_angstrom": 0.022, "structure_from_learned_potential": {"lattice_angstrom": [[11.001, 0.0, 0.0], [0.0, 11.001, 0.0], [0.0, 0.0, 11.001]], "sites_fractional": [["O", 0.7515, 0.9511, 0.1712], ["Hf", 0.9979, 0.2148, 0.4737], ["Hf", 0.3599, 0.8911, 0.2356], ["Mg", 0.6331, 0.2069, 0.7094], ["Hf", 0.5281, 0.5455, 0.6507], ["Hf", 0.2057, 0.3962, 0.6573], ["O", 0.8927, 0.4803, 0.1952], ["O", 0.1534, 0.5071, 0.5074], ["O", 0.5143, 0.9131, 0.1163], ["N", 0.3743, 0.9536, 0.4125], ["O", 0.1034, 0.2181, 0.0513], ["O", 0.1703, 0.5433, 0.7681], ["Mg", 0.0857, 0.9499, 0.5669], ["Mg", 0.5335, 0.0165, 0.4843], ["O", 0.4277, 0.6933, 0.6997], ["Mg", 0.0794, 0.2023, 0.8687], ["Hf", 0.0119, 0.4888, 0.8717], ["Hf", 0.4326, 0.5841, 0.3216], ["Hf", 0.7428, 0.2494, 0.9501], ["Hf", 0.3642, 0.8325, 0.5582], ["O", 0.6306, 0.3604, 0.612], ["O", 0.3486, 0.6788, 0.4575], ["O", 0.3889, 0.3425, 0.0384], ["O", 0.657, 0.7554, 0.8313], ["N", 0.3207, 0.1085, 0.2271], ["Hf", 0.5064, 0.4859, 0.0227], ["Hf", 0.4856, 0.7151, 0.883], ["O", 0.0444, 0.324, 0.3153], ["O", 0.3542, 0.6152, 0.9955], ["Mg", 0.3777, 0.2591, 0.8795], ["O", 0.5778, 0.1596, 0.1236], ["O", 0.0025, 0.3803, 0.7279], ["Mg", 0.7877, 0.5263, 0.0378], ["O", 0.6728, 0.005, 0.3924], ["O", 0.2235, 0.2768, 0.7937], ["Hf", 0.5074, 0.3257, 0.481], ["O", 0.1167, 0.0601, 0.4155], ["Hf", 0.7153, 0.1237, 0.2647], ["Hf", 0.8843, 0.0075, 0.7605], ["O", 0.5919, 0.2518, 0.3349], ["O", 0.5254, 0.528, 0.8367], ["O", 0.0715, 0.7069, 0.1098], ["N", 0.2493, 0.5485, 0.2703], ["Hf", 0.528, 0.0426, 0.9846], ["Hf", 0.2887, 0.963, 0.8291], ["O", 0.9435, 0.6468, 0.6435], ["O", 0.9364, 0.8808, 0.4461], ["O", 0.9002, 0.3728, 0.9722], ["O", 0.2179, 0.7938, 0.8505], ["Hf", 0.2125, 0.0759, 0.0761], ["O", 0.8642, 0.1396, 0.3785], ["O", 0.1076, 0.4584, 0.0287], ["O", 0.5277, 0.8845, 0.5925], ["O", 0.2686, 0.9731, 0.6515], ["O", 0.7069, 0.0525, 0.9342], ["Hf", 0.8141, 0.4336, 0.6677], ["O", 0.4709, 0.9037, 0.8543], ["Hf", 0.8359, 0.7273, 0.7959], ["Hf", 0.2928, 0.1216, 0.4188], ["O", 0.1773, 0.2634, 0.5203], ["O", 0.7921, 0.8382, 0.6453], ["O", 0.5258, 0.5128, 0.4583], ["Hf", 0.8417, 0.7322, 0.493], ["O", 0.0111, 0.6797, 0.878], ["O", 0.8882, 0.3674, 0.511], ["N", 0.3496, 0.0948, 0.9525], ["O", 0.7699, 0.2995, 0.7784], ["O", 0.4498, 0.1635, 0.5401], ["O", 0.4821, 0.7442, 0.2606], ["O", 0.3557, 0.3072, 0.3615], ["Hf", 0.9739, 0.3187, 0.1335], ["Mg", 0.6315, 0.8998, 0.7243], ["Hf", 0.1663, 0.6637, 0.4038], ["Mg", 0.9347, 0.4626, 0.3692], ["O", 0.6647, 0.4003, 0.0218], ["O", 0.8305, 0.5442, 0.8399], ["O", 0.0269, 0.966, 0.1252], ["O", 0.9648, 0.0901, 0.6106], ["N", 0.8361, 0.191, 0.1238], ["O", 0.2519, 0.8917, 0.0778], ["O", 0.9744, 0.6399, 0.3817], ["O", 0.0183, 0.8757, 0.7178], ["O", 0.5545, 0.2119, 0.8684], ["Hf", 0.1097, 0.7097, 0.7128], ["Hf", 0.6592, 0.783, 0.1794], ["Hf", 0.2072, 0.5877, 0.0958], ["Mg", 0.8107, 0.011, 0.5024], ["O", 0.9141, 0.1355, 0.8851], ["O", 0.4974, 0.4543, 0.2082], ["O", 0.7957, 0.6971, 0.0973], ["O", 0.7378, 0.7282, 0.3422], ["N", 0.8894, 0.8804, 0.9123], ["O", 0.3883, 0.415, 0.6263], ["Hf", 0.072, 0.8382, 0.9754], ["Hf", 0.8641, 0.0153, 0.043], ["O", 0.7214, 0.0547, 0.6729], ["O", 0.1266, 0.0153, 0.9023], ["Hf", 0.445, 0.2632, 0.1965], ["Mg", 0.2003, 0.3931, 0.3744], ["Mg", 0.048, 0.9314, 0.3046], ["Mg", 0.9226, 0.6588, 0.2078], ["O", 0.1923, 0.8178, 0.3025], ["O", 0.711, 0.5881, 0.62], ["O", 0.1684, 0.7792, 0.5549], ["O", 0.5744, 0.6596, 0.0455]]}, "structure_after_r2scan": {"lattice_angstrom": [[10.872, -0.006, 0.002], [-0.006, 11.122, -0.057], [0.002, -0.057, 10.926]], "sites_fractional": [["O", 0.7506, 0.9518, 0.1629], ["Hf", 0.998, 0.2147, 0.4741], ["Hf", 0.3639, 0.8935, 0.2372], ["Mg", 0.6242, 0.2051, 0.698], ["Hf", 0.5237, 0.5527, 0.6475], ["Hf", 0.2043, 0.3978, 0.6574], ["O", 0.8885, 0.4804, 0.1982], ["O", 0.1517, 0.5048, 0.5064], ["O", 0.5131, 0.9087, 0.1081], ["N", 0.3834, 0.9587, 0.4143], ["O", 0.1029, 0.218, 0.0532], ["O", 0.1707, 0.545, 0.7683], ["Mg", 0.0876, 0.9499, 0.5665], ["Mg", 0.5466, 0.0162, 0.4988], ["O", 0.4194, 0.6966, 0.7009], ["Mg", 0.0777, 0.2019, 0.8699], ["Hf", 0.0128, 0.4896, 0.8711], ["Hf", 0.4389, 0.5879, 0.3183], ["Hf", 0.7404, 0.2473, 0.9418], ["Hf", 0.3671, 0.8332, 0.5528], ["O", 0.63, 0.3711, 0.6155], ["O", 0.3527, 0.6751, 0.4599], ["O", 0.3885, 0.3416, 0.0374], ["O", 0.6485, 0.7538, 0.838], ["N", 0.3251, 0.1071, 0.2299], ["Hf", 0.5029, 0.487, 0.0195], ["Hf", 0.4702, 0.7174, 0.8848], ["O", 0.0448, 0.3234, 0.3149], ["O", 0.3448, 0.6143, 0.9971], ["Mg", 0.3767, 0.2562, 0.8797], ["O", 0.5754, 0.1563, 0.1205], ["O", 0.0032, 0.3814, 0.7262], ["Mg", 0.7888, 0.518, 0.0391], ["O", 0.6734, 0.0037, 0.386], ["O", 0.2219, 0.2774, 0.7926], ["Hf", 0.5113, 0.3297, 0.4794], ["O", 0.1206, 0.0586, 0.415], ["Hf", 0.714, 0.1235, 0.2611], ["Hf", 0.8807, 0.002, 0.7563], ["O", 0.5964, 0.2552, 0.3318], ["O", 0.5184, 0.5339, 0.834], ["O", 0.0637, 0.7101, 0.1218], ["N", 0.2521, 0.548, 0.2717], ["Hf", 0.528, 0.0399, 0.98], ["Hf", 0.2835, 0.9664, 0.8252], ["O", 0.9456, 0.654, 0.6495], ["O", 0.9365, 0.8785, 0.452], ["O", 0.8995, 0.3712, 0.9696], ["O", 0.2249, 0.7959, 0.8558], ["Hf", 0.2116, 0.0757, 0.0799], ["O", 0.8675, 0.1385, 0.3736], ["O", 0.1044, 0.4597, 0.0322], ["O", 0.5381, 0.8676, 0.5842], ["O", 0.2722, 0.9772, 0.6453], ["O", 0.707, 0.0482, 0.9236], ["Hf", 0.8105, 0.4332, 0.6676], ["O", 0.4672, 0.9061, 0.8467], ["Hf", 0.8298, 0.7264, 0.8109], ["Hf", 0.2971, 0.121, 0.4216], ["O", 0.1783, 0.2631, 0.5214], ["O", 0.796, 0.8383, 0.6626], ["O", 0.53, 0.5136, 0.4542], ["Hf", 0.8402, 0.7298, 0.5007], ["O", 0.0138, 0.6796, 0.8844], ["O", 0.8874, 0.365, 0.5114], ["N", 0.3482, 0.0936, 0.9519], ["O", 0.7704, 0.293, 0.7696], ["O", 0.4709, 0.169, 0.5526], ["O", 0.4884, 0.75, 0.2664], ["O", 0.3586, 0.3043, 0.3643], ["Hf", 0.9715, 0.3192, 0.1334], ["Mg", 0.627, 0.8962, 0.7276], ["Hf", 0.1668, 0.6613, 0.4069], ["Mg", 0.936, 0.4614, 0.3719], ["O", 0.6604, 0.3988, 0.0129], ["O", 0.8304, 0.5408, 0.8378], ["O", 0.0267, 0.9688, 0.1301], ["O", 0.9624, 0.0887, 0.6085], ["N", 0.8323, 0.1934, 0.1197], ["O", 0.2489, 0.8929, 0.0835], ["O", 0.9726, 0.6372, 0.3905], ["O", 0.03, 0.8826, 0.722], ["O", 0.5536, 0.2082, 0.8638], ["Hf", 0.1121, 0.713, 0.717], ["Hf", 0.6599, 0.7844, 0.1722], ["Hf", 0.1994, 0.5908, 0.1011], ["Mg", 0.8141, 0.013, 0.4953], ["O", 0.9126, 0.1327, 0.8811], ["O", 0.4983, 0.4538, 0.2068], ["O", 0.7931, 0.6923, 0.0847], ["O", 0.7502, 0.7272, 0.3319], ["N", 0.8919, 0.8802, 0.9149], ["O", 0.3871, 0.4208, 0.6217], ["Hf", 0.073, 0.8367, 0.9829], ["Hf", 0.868, 0.0195, 0.0404], ["O", 0.7132, 0.0513, 0.6588], ["O", 0.1246, 0.0149, 0.9079], ["Hf", 0.4473, 0.2646, 0.1952], ["Mg", 0.2031, 0.3921, 0.374], ["Mg", 0.0513, 0.9272, 0.307], ["Mg", 0.905, 0.661, 0.2181], ["O", 0.1993, 0.816, 0.309], ["O", 0.7129, 0.5943, 0.6133], ["O", 0.1711, 0.7774, 0.5572], ["O", 0.5644, 0.6587, 0.0494]]}, "run_times": ["r²SCAN and HSE06 on the channel's crystal in our DFT code (4 atoms): 11 s on 16 vCPUs (Intel Xeon).", "melt, quench and vibrations of the glass with PET-MAD, 6 runs (105 atoms): 1,005 to 2,029 s each on 4 vCPUs (AMD EPYC, Intel Xeon).", "r²SCAN relaxation of the glass in our DFT code, 6 runs (105 atoms): 197 to 789 s each on 16 vCPUs (Intel Xeon).", "levels of the glass in our DFT code, once with HSE06 and twice with dielectric-dependent PBE0, 6 runs (105 atoms): 624 to 1,485 s each on 16 vCPUs (Intel Xeon).", "melt and quench of the insulator on the channel with PET-MAD, 10 runs (289 atoms): 1,126 to 2,081 s each on 16 vCPUs (AMD EPYC).", "r²SCAN relaxation of the stack in our DFT code, 10 runs (379 atoms): 362 to 1,571 s each on 16 vCPUs (Intel Xeon)."]}